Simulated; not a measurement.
{"formula": "NbNiSe5", "space_group": "Cmcm", "property": "optical response and colour of a metal", "method": {"name": "r²SCAN+rVV10", "program": "dft", "known_error": "In our tests on 21 metals, its reflectance near 633 nm missed the measured one by 4 percentage points in the median, but by 19 to 28 in copper, TiN and AuAl₂, and in an earlier test by 38 in VN."}, "notes": ["The spectrum is that of independent particles, without local fields or spin–orbit coupling. The free electrons' damping isn't calculated, but taken as 0.1 eV. The transitions between bands are smeared by 0.1 eV, and their lifetimes, which would smooth peaks and dips, are left out.", "A reflectance is a flat surface's at normal incidence, and the colour is that of its mirror reflection in daylight. They and ε are means over polarisations. The film is free-standing and has that mean ε, and the sunlight is AM1.5G. The sphere is far smaller than the wavelength, and a value for a range is a mean over photon energy. The dip is the lowest clear local minimum from 390 to 750 nm, and its place is only rough.", "Local fields would change ε most for light polarised perpendicular to its layers.", "The lowest plasmon is taken as the first energy at which ε₁ rises through zero with an ε₂ under 2, or under 5 if that zero is sharp. The strongest peak of energy loss can lie far higher. Over 8 eV ε₁ often grazes zero, so the plasmon can be many eV wide, and another zero could have counted. Its energy hasn't been tested against measurement."], "structure": {"cell": {"a": 3.441, "b": 12.601, "c": 13.771}, "sites": [["Ni", "4a", 0, 0, 0], ["Nb", "4c", 0, 0.4955, 0.25], ["Se", "4c", 0, 0.8392, 0.25], ["Se", "8f", 0, 0.104, 0.1435], ["Se", "8f", 0, 0.3967, 0.0742]], "relaxed_in": "r²SCAN+rVV10", "starting_structure": "a guess, made by putting other elements into another crystal's structure, and relaxing or resizing it with learned potentials"}, "values": {"unscreened_plasma_energy_of_free_electrons_eV": 3.04, "least_unscreened_plasma_energy_over_polarisations_eV": 0.77, "polarisation_of_plasmon_and_onset": "along a", "lowest_plasmon_eV": 20.62, "interband_onset_eV": null, "reflectance_percent": {"450 nm": 36, "550 nm": 47, "633 nm": 49, "650 nm": 49}, "permittivity_at_633_nm": {"ε1": 1.4, "ε2": 16}, "dip_in_reflectance": {"wavelength_nm": 430, "reflectance_percent": 36}, "interband_ε2": {"0.5 eV": 29, "0.75 eV": 26, "1 eV": 23, "1.25 eV": 17, "1.5 eV": 15, "2 eV": 15, "3 eV": 9.2, "5 eV": 7.9}, "colour_CIELAB": {"L*": 74, "a*": -1, "b*": 12, "C*": 12}, "sunlight_absorbed_by_an_opaque_piece_percent": 52, "daylight_through_a_10_nm_film_percent": 38, "width_of_hyperbolic_range_eV": 0.61, "absorption_of_a_small_sphere_in_water_um2_per_um3": {"400 to 700 nm": 17, "700 to 1350 nm": 5.4}, "mean_interband_ε2_from_800_to_2500_nm": 22}, "ground_state": {"method": "r²SCAN+rVV10", "program": "dft", "energy_above_hull_meV_per_atom": 12, "magnetic_order": "none"}, "notes_on_the_results": {"notes": ["The free electrons' plasma energy is 3.04 eV (4.4 along a, 0.8 along b and 2.7 along c). The plasmon is given for light polarised along a, where the crystal conducts best. That polarisation's ε₁ first rises through zero at 1.08 eV, but with an ε₂ of 12 that is too damped to count as a plasmon. The lowest zero that is sharp, or has little loss, is the plasmon at 20.62 eV.", "Up to 8 eV, the mean ε₂ of the transitions between bands has a local peak of 11 at 4.0 eV. For light polarised along a, the ε₂ of the transitions between bands is already over 1 at 0.3 eV, the lowest energy that is looked at, so no onset is given. A clear window, in which it stays under 1 just above the plasmon, is looked for only where the plasmon lies under 5 eV.", "At 633 nm, by axis, ε is −4.3 + 23i along a, 10 + 8.6i along b and −1.5 + 16i along c. Depending on the polarisation, it reflects 59% along a, 35% along b and 52% along c, a contrast of 24 points.", "The absorption of a small sphere of it in water has no strong, clear peak between 0.5 and 5 eV, but rises to 59 μm² per μm³ by 5 eV. The sphere's plasmon needs ε₁ near −3.5 and a small ε₂.", "From 0.3 eV, the lowest energy that is looked at, to 0.91 eV the crystal is hyperbolic: ε₁ is negative for one polarisation and positive for another, and in both larger in size than ε₂. The loss matters least at 0.44 eV, where ε is −88 + 54i along a, 12 + 7.2i along b and 3.9 + 64i along c. Its upper end is set by the negative ε₁, and just beyond it ε is −14 + 14i along a."]}, "run_times": {"this_property": ["r²SCAN+rVV10 single point with independent-particle optics (14 atoms, 240 k-points, 120-point k-mesh for the optics, 217 bands, k·p interpolation between the k-points): 58 s on 16 vCPUs (AMD EPYC)."]}}